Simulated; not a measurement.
{"formula": "RhIr3", "space_group": "Cmmm", "property": "Mössbauer parameters", "of": {"nucleus": "193Ir"}, "method": {"name": "r²SCAN", "program": "dft", "known_error": "These runs use's own PAW data, which differ from the ground state's."}, "notes": ["Spin–orbit coupling is left out, which can move the gradients at and beside Ir. In our tests it moved some heavy elements' by next to nothing, and Bi's in Bi₂Se₃ by over half."], "caution": "Some of these results are doubtful; see the notes after them.", "values": {"sites": {"Ir1": {"isomer_shift_mm_per_s": 0.22, "quadrupole_splitting_mm_per_s": 0.23, "Vzz_1e21_V_per_m2": 1.47, "asymmetry": 0.06, "Vzz_axis": "along a (towards a neighbouring Rh)"}, "Ir2": {"isomer_shift_mm_per_s": 0.24, "quadrupole_splitting_mm_per_s": 0.34, "Vzz_1e21_V_per_m2": 2.13, "asymmetry": 0.52, "Vzz_axis": "at 30° to its shortest bond (to Rh)"}}, "mean_isomer_shift_mm_per_s": 0.24}, "structure": {"cell": {"a": 5.417, "b": 7.669, "c": 2.71}, "sites": [["Rh", "2a", 0, 0, 0], ["Ir", "2b", 0.5, 0, 0], ["Ir", "4f", 0.25, 0.25, 0.5]], "relaxed_in": "r²SCAN", "starting_structure": "a calculated one from the Alexandria database"}, "ground_state": {"method": "r²SCAN", "program": "dft", "energy_above_hull_meV_per_atom": 5, "magnetic_order": "none"}, "notes_on_the_results": {"notes": ["The parameters are for atoms at rest. Velocities are for the γ ray of 73 keV. The splitting has the sign of eQVzz, for the ground level's tabulated quadrupole moment Q of +751 mb (Stone, IAEA, INDC(NDS)-0833, 2021). A site's number counts its element's sites in the structure's order.", "At Ir1, a coarser mesh of k-points changes the quadrupole splitting by 0.03 mm/s.", "At Ir2, a coarser mesh of k-points changes the quadrupole splitting by 0.04 mm/s.", "By Löwdin's projections in the DFT code, Ir1's d orbitals hold 7.84 electrons, and dxy + dx²−y² − (dxz + dyz)/2 − dz² is −0.03, with z along the axis of Vzz; Ir2's d orbitals hold 7.85 electrons, and dxy + dx²−y² − (dxz + dyz)/2 − dz² is −0.05, with z along the axis of Vzz. These counts move charge from anions to cations, so they compare only between sites with like neighbours, and to about 0.03 electron. A positive imbalance makes Vzz more positive, but uneven p orbitals, which aren't counted, often outweigh it.", "The isomer shift is against Ir metal, from the density at the nucleus by a straight line that is fitted to the measured shifts of 7 sites. So few sites make the known error itself unsure, and five of them are complex ions, which we calculated in salts of our own choice."]}, "run_times": {"this_property": ["r²SCAN single point with electric field gradients (4 atoms, 18,522 k-points): 31 s on 16 vCPUs (Intel Xeon).", "r²SCAN single point with electric field gradients on a coarser k-mesh as a check (4 atoms, 6,750 k-points): 61 s on 4 vCPUs (Intel Xeon).", "r²SCAN single point (4 atoms, 3,456 k-points): 20 s on 4 vCPUs (AMD EPYC).", "Together these used 14 vCPU-minutes."]}}